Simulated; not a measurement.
{"formula": "Rb2AlH2F3", "space_group": "Cmmm", "property": "Bader charges", "method": {"name": "r²SCAN, with Bader's analysis of the density", "program": "our DFT code", "known_error": "In our tests on over 100 crystals, our DFT code's and VASP's mean charges of an element differed by 0.01 e in the median, and by about 0.3 e at most, in perchlorates, where our DFT code's match a calculation with all the electrons."}, "notes": ["A Bader charge is not an oxidation state: in a salt it's usually smaller, and in an alloy it also counts how the atoms share the space.", "Our own script averages the atoms' charges, and gives any maximum of the density on a bond between two like atoms of a non-metal or metalloid to those atoms.", "The remaining notes are on the crystal's structure and ground state.", "The gap in r²SCAN is typically 20 to 30% too narrow, by our tests."], "values": {"mean_charges_e": {"Rb": 0.88, "Al": 2.54, "H": -0.78, "F": -0.92}, "mean_basin_volumes_Å3": {"Rb": 26.1, "Al": 3.5, "H": 14.0, "F": 15.0}}, "structure": {"cell": {"a": 8.458, "b": 8.938, "c": 3.818}, "sites": [["Rb", "4e", 0.25, 0.25, 0], ["Al", "2c", 0.5, 0, 0.5], ["H", "4h", 0.2994, 0, 0.5], ["F", "2b", 0.5, 0, 0], ["F", "4j", 0, 0.2963, 0.5]], "relaxed_in": "r²SCAN", "starting_structure": "a calculated one, made by putting other elements into a structure from the Materials Project or the Crystallography Open Database and relaxing it with the learned potential PET-OMat"}, "ground_state": {"method": "r²SCAN", "program": "our DFT code", "energy_above_hull_meV_per_atom": 27, "magnetic_order": "none"}, "notes_on_the_results": {"notes": ["The basins leave out 11% of the cell, where the density is under 0.001 electrons per bohr³."]}, "run_times": {"this_property": ["Our DFT code, r²SCAN single point with Bader charges (8 atoms, 252 k-points): 16 s on 4 vCPUs (Intel Xeon)."]}}